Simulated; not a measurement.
{"formula": "Ni4Zn3Sn", "space_group": "I4/mmm", "property": "plasma frequency and Fermi velocity", "method": {"name": "r²SCAN", "program": "The DFT code and BoltzTraP2 26.3.1", "known_error": "In our tests on 28 metals, its plasma frequencies missed the measured ones by 13% in the median and were mostly too high, most of all in the magnets Fe and FeSn, at 1.7 and 2.6 times the measured."}, "notes": ["BoltzTraP2 interpolated the bands from 210 irreducible k-points. The sums over the Fermi surface are at 300 K, without spin–orbit coupling. The plasma frequency is Drude's, unscreened. All electrons are taken to have one mean free path λ, which isn't calculated. Correlations that make electrons heavier are left out."], "values": {"plasma_frequency_eV": 5.81, "rms_fermi_velocity_1e5_m_per_s": 5.25, "resistivity_times_mean_free_path_1e-16_ohm_m2": 8.9, "lowest_plasma_frequency_eV": 5.34, "highest_plasma_frequency_eV": 6.65, "resistivity_times_mean_free_path_along_best_axis_1e-16_ohm_m2": 8.63, "resistivity_times_mean_free_path_along_worst_axis_1e-16_ohm_m2": 9.05}, "structure": {"cell": {"a": 3.985, "c": 12.6}, "sites": [["Ni", "8g", 0, 0.5, 0.1318], ["Zn", "2a", 0, 0, 0], ["Zn", "4e", 0, 0, 0.2474], ["Sn", "2b", 0, 0, 0.5]], "relaxed_in": "r²SCAN", "starting_structure": "a calculated one from the Alexandria database"}, "ground_state": {"method": "r²SCAN", "program": "dft", "energy_above_hull_meV_per_atom": 53, "magnetic_order": "none"}, "notes_on_the_results": {"notes": ["The plasma frequency is 5.34 eV in the ab plane and 6.65 along c, with a root mean square of 5.81. On their own k-mesh, these sums have 0.59 states per eV and atom at the Fermi level.", "The resistivity times λ is 9.05 × 10⁻¹⁶ Ω m² in the ab plane and 8.63 along c, with a harmonic mean of 8.90."]}, "run_times": {"this_property": ["r²SCAN single point with band energies, 2 runs (8 atoms, 512 k-points): 11 s (bands at 87 k-points) and 21 s (bands at 210 k-points) on 4 vCPUs (AMD EPYC).", "r²SCAN single point with band energies (8 atoms, 512 k-points, bands at 320 k-points): 11 s on 16 vCPUs (AMD EPYC).", "BoltzTraP2, band interpolation and Boltzmann transport, 2 runs (8 atoms, 5 bands): 9 s (87 irreducible k-points) and 11 s (210 irreducible k-points) on 4 vCPUs (Intel Xeon).", "Together these used 6.4 vCPU-minutes."]}}